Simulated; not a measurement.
{"formula": "RbAg(NO3)2", "space_group": "P2_1/c", "property": "refractive index and optical absorption", "method": {"name": "r²SCAN by independent particles, moved to HSE06's gap, without excitons, local fields, phonons or spin–orbit coupling", "program": "dft", "known_error": "In our tests on 54 crystals with direct gaps over 1.2 eV, it missed the refractive index measured below the gap by 3% on average, while Abbe numbers were about a quarter too high, and absorption near the edge was often only half the measured."}, "notes": ["Local fields, which are strong in a molecule or a molecular ion, would lower the index most along its bonds, and can halve the birefringence.", "Coordinates of k are in the reciprocal axes of the conventional cell.", "The remaining notes are on the crystal's structure and ground state.", "r²SCAN puts Cu's and Ag's filled d levels too high, so such a compound's gap is typically 0.8 to 1.5 eV too narrow, and can close."], "values": {"refractive_index_at_long_wavelengths": 1.67, "electronic_permittivity": 2.79, "refractive_index_at_589_nm": 1.7, "refractive_index_at_589_nm_by_polarisation": {"at 32° from c": 1.54, "along b": 1.77, "at 38° from a": 1.78}, "birefringence_at_long_wavelengths": 0.224, "birefringence_at_589_nm": 0.24, "abbe_number": 31, "onset_of_direct_absorption_at_1_per_μm_eV": 4.47, "onset_above_band_gap_eV": 0.14, "onset_of_direct_absorption_at_10_per_μm_eV": 4.77, "direct_absorption_at_589_nm_per_μm": 0, "efficiency_of_an_ideal_solar_cell_0.5_μm_thick_by_direct_absorption_percent": 0.0}, "structure": {"cell": {"a": 8.239, "b": 5.036, "c": 14.102, "beta": 95.58}, "sites": [["Rb", "4e", 0.2358, 0.0475, 0.4385], ["Ag", "4e", 0.3032, 0.5739, 0.2225], ["N", "4e", 0.0639, 0.1318, 0.1687], ["N", "4e", 0.4385, 0.0354, 0.1047], ["O", "4e", 0.0693, 0.519, 0.3516], ["O", "4e", 0.0889, 0.1439, 0.6317], ["O", "4e", 0.1733, 0.0305, 0.225], ["O", "4e", 0.3311, 0.5424, 0.5432], ["O", "4e", 0.4763, 0.225, 0.6124], ["O", "4e", 0.489, 0.132, 0.8382]], "relaxed_in": "r²SCAN", "starting_structure": "a measured one from the Crystallography Open Database"}, "ground_state": {"method": "r²SCAN", "program": "dft", "energy_above_hull_meV_per_atom": 0, "magnetic_order": "none"}, "notes_on_the_results": {"notes": ["Every transition is moved up by 1.42 eV, which makes the least direct gap 4.33 eV, as in HSE06. That is also its band gap.", "The transition across r²SCAN's least direct gap, at the zone-boundary point k = (0.5, 0, 0), is weak: its Kane energy 2|p|²/m is 0.04 eV, as a mean over polarisations. That is summed over the 2 transitions within about 0.03 eV of the lowest. The first transition at that point whose mean Kane energy is 1 eV or more lies 2.29 eV higher.", "Some polarisation reaches 1 per μm at 4.37 eV, and at 4.69 eV all of them do, a spread of 0.32 eV. The first polarisation lies along b and the last at 21° from c, 90° apart. In between, the strongest absorption falls back to 1.2 per μm, at 4.62 eV.", "Up to 11 eV, the mean ε₂, smoothed by 0.1 eV, has peaks of 2.0 at 5.8 eV and 4.4 at 7.2 eV.", "The onsets share the error of HSE06's gap. In our tests on crystals other than halides to which it gave 4 to 6 eV, HSE06 missed 14 measured band gaps by 0.4 eV on average, nearly always too narrow, and 28 edges of absorption by as much, either way."]}, "run_times": {"this_property": ["HSE06 single point with band energies (40 atoms, 18 k-points, bands at 7 k-points): 37 s on 32 vCPUs (AMD EPYC).", "r²SCAN single point with independent-particle optics (40 atoms, 30 k-points, 271 bands, k·p interpolation between the k-points): 42 s on 16 vCPUs (AMD EPYC).", "r²SCAN single point with independent-particle optics (40 atoms, 30 k-points, 1 k-point for the optics, 64 empty bands): 23 s on 16 vCPUs (AMD EPYC).", "Together these used 37 vCPU-minutes."]}}